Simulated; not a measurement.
{"formula": "ZnBeTe2", "space_group": "Pmn2_1", "property": "Seebeck coefficient against doping and temperature", "of": {"carriers": "holes"}, "method": {"name": "Boltzmann equation at a constant relaxation time, on r²SCAN's bands with spin–orbit coupling and without rVV10", "program": "The DFT code and BoltzTraP2 26.3.1", "known_error": "In our only tests with gaps over 1 eV in r²SCAN, on three oxides and TiCoSb, whose gaps reach 2.2 eV, it fell short of all 14 measured coefficients, typically by a third."}, "notes": ["BoltzTraP2 interpolated the bands from 564 k-points that symmetry leaves distinct, and misses further points near the edges by about 1 meV.", "Each mass is that of one parabolic band with as many holes and the same conductivity or Seebeck coefficient.", "The values without an axis are for grains of all orientations side by side.", "While one sign of carrier conducts, the coefficient depends on how the relaxation time changes with energy, and not on its length. The second set of values has scattering in proportion to the density of states, which in doped crystals missed measurements by more, nearly always falling short, and sometimes had the wrong sign.", "Doping only moves the Fermi level in the static crystal's bands, which is crude at 10²¹ per cm³. Phonon drag and polarons are left out, and whether the crystal can be so doped or so heated isn't calculated.", "The remaining notes are on the crystal's structure and ground state.", "The gap in r²SCAN+rVV10 is typically 20 to 30% too narrow, by our tests.", "With spin–orbit coupling a gap in r²SCAN+rVV10 is usually too narrow, so it needn't be nearer the real one than the gap without."], "values": {"net_doping_per_cm3": [1e+18, 1e+19, 1e+20, 1e+21], "seebeck_coefficient_microvolt_per_K": {"300 K": [380, 196, 74, 28], "600 K": [496, 303, 146, 54], "900 K": [573, 378, 203, 77]}, "seebeck_coefficient_with_scattering_by_density_of_states_microvolt_per_K": {"300 K": [312, 132, 25, 10], "600 K": [413, 221, 71, 23], "900 K": [480, 285, 116, 35]}, "seebeck_coefficient_by_axis_microvolt_per_K": {"a": {"300 K": [378, 192, 63, 30], "600 K": [482, 289, 129, 56], "900 K": [555, 360, 186, 79]}, "b": {"300 K": [375, 191, 80, 22], "600 K": [499, 307, 154, 45], "900 K": [578, 383, 207, 68]}, "c": {"300 K": [399, 216, 97, 30], "600 K": [533, 340, 177, 57], "900 K": [610, 414, 231, 82]}}, "conductivity_over_relaxation_time_1e18_per_ohm_m_s": {"300 K": [0.069, 0.65, 4.9, 38], "600 K": [0.056, 0.54, 4.7, 37], "900 K": [0.048, 0.48, 4.4, 36]}, "conductivity_over_relaxation_time_by_axis_1e18_per_ohm_m_s": {"a": {"300 K": [0.12, 1.2, 8.1, 48], "600 K": [0.095, 0.91, 7.2, 48], "900 K": [0.076, 0.75, 6.5, 47]}, "b": {"300 K": [0.051, 0.48, 3.5, 30], "600 K": [0.041, 0.4, 3.5, 28], "900 K": [0.036, 0.36, 3.4, 27]}, "c": {"300 K": [0.031, 0.31, 3.1, 35], "600 K": [0.031, 0.31, 3.2, 35], "900 K": [0.033, 0.33, 3.3, 34]}}, "fermi_level_below_the_valence_band_top_eV": {"300 K": [-0.05, 0.02, 0.15, 0.46], "600 K": [-0.16, -0.04, 0.12, 0.45], "900 K": [-0.31, -0.13, 0.08, 0.44]}, "conductivity_mass_in_electron_masses": {"300 K": [0.41, 0.43, 0.58, 0.75], "600 K": [0.51, 0.52, 0.6, 0.76], "900 K": [0.58, 0.59, 0.64, 0.78]}, "seebeck_mass_in_electron_masses": {"300 K": [0.41, 0.43, 0.55, 0.93], "600 K": [0.51, 0.52, 0.64, 0.91], "900 K": [0.62, 0.63, 0.71, 0.89]}, "highest_power_factor_over_relaxation_time_1e10_W_per_m_K2_s": {"300 K": 3.7, "600 K": 13, "900 K": 24}, "doping_at_that_power_factor_per_cm3": {"300 K": 4e+20, "600 K": 4e+20, "900 K": 5e+20}, "seebeck_coefficient_at_that_power_factor_microvolt_per_K": {"300 K": 48, "600 K": 86, "900 K": 113}, "with_a_coefficient_of_at_least_100_microvolt_per_K": {"highest_power_factor_over_relaxation_time_1e10_W_per_m_K2_s": {"300 K": 2.8, "600 K": 12}, "doping_at_that_power_factor_per_cm3": {"300 K": 3e+19, "600 K": 3e+20}, "seebeck_coefficient_at_that_power_factor_microvolt_per_K": {"300 K": 128, "600 K": 101}}, "gap_of_these_bands_eV": 1.91}, "structure": {"cell": {"a": 4.121, "b": 7.19, "c": 6.796}, "sites": [["Zn", "2a", 0, 0.0901, 0], ["Be", "2a", 0, 0.4222, 0.4972], ["Te", "2a", 0, 0.1013, 0.3837], ["Te", "2a", 0, 0.4316, 0.8623]], "relaxed_in": "r²SCAN+rVV10", "starting_structure": "a calculated one from the Alexandria database"}, "ground_state": {"method": "r²SCAN+rVV10", "program": "dft", "energy_above_hull_meV_per_atom": 24, "magnetic_order": "none"}, "notes_on_the_results": {"notes": ["The bands have a gap of 1.91 eV, against a gap of 2.15 eV without spin–orbit coupling.", "Within 0.3 eV of their top, the valence bands have maxima at Γ (one valley) and at Γ (one valley, 0.19 eV lower).", "The highest power factor is sought among the dopings of 10¹⁷ to 10²¹ per cm³ that give the coefficient the carriers' own sign, and leave the Fermi level within 0.5 eV of the gap. At 300 and 600 K its coefficient is under 100 μV/K in size, so the carriers' own conduction of heat would leave a poor thermoelectric."]}, "run_times": {"this_property": ["r²SCAN single point, 2 runs (8 atoms): 4 s (54 k-points) and 10 s (180 k-points) on 4 vCPUs (AMD EPYC).", "r²SCAN single point with band energies, 4 runs (8 atoms, 54 k-points): from 6 s (bands at 7 k-points) to 14 s (bands at 78 k-points) on 4 vCPUs (AMD EPYC), summing to 34 s.", "r²SCAN+SOC single point with band energies, 4 runs (8 atoms, 54 k-points): from 15 s (bands at 48 k-points) to 58 s (bands at 255 k-points) on 16 vCPUs (AMD EPYC), summing to 2.3 min.", "BoltzTraP2, band interpolation and Boltzmann transport (8 atoms, 16 bands, 564 irreducible k-points): 22 s on 4 vCPUs (AMD EPYC).", "BoltzTraP2, band interpolation and search for valleys (8 atoms, 16 bands, 564 irreducible k-points): 15 s on 4 vCPUs (AMD EPYC).", "Together these used 42 vCPU-minutes."]}}